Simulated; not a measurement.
{"formula": "C16H26N2O7", "space_group": "P1", "property": "band gap under pressure", "method": {"name": "r²SCAN+rVV10, from cells of slightly less and more volume with the shape and atoms relaxed, at 0 K", "program": "dft", "known_error": "In our tests of r²SCAN on nine mostly stiff crystals without moments, the gap's dE/d ln V was on average 1.0 eV from the measured one and its dE/dP 7 meV per GPa, though a soft crystal's error per GPa can be many times that."}, "notes": ["Its molecules, chains or layers are only weakly bound to one another, so the modulus, and any slope per GPa, is rough.", "The remaining notes are on the crystal's structure and ground state.", "The gap in r²SCAN+rVV10 is typically 20 to 30% too narrow, by our tests."], "caution": "Some of these results are doubtful; see the notes after them.", "values": {"gap_slope_with_pressure_meV_per_GPa": 34.5, "gap_slope_with_log_volume_eV": -0.52, "least_direct_gap_slope_with_log_volume_eV": -0.66, "hydrostatic_bulk_modulus_GPa": 15.0}, "structure": {"cell": {"a": 7.381, "b": 7.415, "c": 7.914, "alpha": 75.16, "beta": 87.96, "gamma": 83.6}, "sites": [["C", "1a", 0, 0, 0], ["C", "1a", 0.0026, 0.4665, 0.2293], ["C", "1a", 0.0992, 0.8299, 0.5533], ["C", "1a", 0.1961, 0.5047, 0.2545], ["C", "1a", 0.2833, 0.8317, 0.6262], ["C", "1a", 0.3057, 0.323, 0.3545], ["C", "1a", 0.4436, 0.2204, 0.8603], ["C", "1a", 0.492, 0.376, 0.3851], ["C", "1a", 0.6415, 0.2142, 0.9084], ["C", "1a", 0.7738, 0.1695, 0.7696], ["C", "1a", 0.7725, 0.8127, 0.4062], ["C", "1a", 0.811, 0.7051, 0.575], ["C", "1a", 0.8711, 0.055, 0.1381], ["C", "1a", 0.8998, 0.9284, 0.3196], ["C", "1a", 0.9718, 0.1475, 0.8265], ["C", "1a", 0.9751, 0.714, 0.6495], ["H", "1a", 0.0086, 0.2817, 0.8413], ["H", "1a", 0.0069, 0.6319, 0.7813], ["H", "1a", 0.0609, 0.1094, 0.7252], ["H", "1a", 0.1393, 0.9871, 0.047], ["H", "1a", 0.1918, 0.6061, 0.3341], ["H", "1a", 0.1892, 0.5752, 0.0056], ["H", "1a", 0.2183, 0.0983, 0.3062], ["H", "1a", 0.2393, 0.2799, 0.4827], ["H", "1a", 0.2759, 0.8184, 0.7668], ["H", "1a", 0.3457, 0.9584, 0.5624], ["H", "1a", 0.3736, 0.7124, 0.6043], ["H", "1a", 0.3528, 0.2461, 0.9652], ["H", "1a", 0.4144, 0.3329, 0.7423], ["H", "1a", 0.4187, 0.0879, 0.8332], ["H", "1a", 0.5021, 0.6725, 0.045], ["H", "1a", 0.5914, 0.1062, 0.172], ["H", "1a", 0.6487, 0.9383, 0.0627], ["H", "1a", 0.6459, 0.8018, 0.3464], ["H", "1a", 0.6672, 0.3465, 0.9362], ["H", "1a", 0.7161, 0.6376, 0.0393], ["H", "1a", 0.7566, 0.3389, 0.3412], ["H", "1a", 0.7128, 0.6147, 0.645], ["H", "1a", 0.7411, 0.0401, 0.74], ["H", "1a", 0.7511, 0.2823, 0.6508], ["H", "1a", 0.8927, 0.197, 0.1422], ["H", "1a", 0.9739, 0.8617, 0.9865], ["O", "1a", 0.2799, 0.5776, 0.091], ["O", "1a", 0.3163, 0.1821, 0.2637], ["O", "1a", 0.5057, 0.4965, 0.4631], ["O", "1a", 0.6123, 0.7339, 0.0092], ["O", "1a", 0.6281, 0.2881, 0.3196], ["O", "1a", 0.9219, 0.3862, 0.3664], ["O", "1a", 0.9414, 0.513, 0.0766], ["N", "1a", 0.06, 0.9369, 0.392], ["N", "1a", 0.6784, 0.0679, 0.0793]], "relaxed_in": "r²SCAN+rVV10", "starting_structure": "a measured one from the Crystallography Open Database"}, "ground_state": {"method": "r²SCAN+rVV10", "program": "dft", "energy_above_hull_meV_per_atom": 128, "band_gap_eV": 4.22, "magnetic_order": "none"}, "notes_on_the_results": {"notes": ["With 2% less and more volume (steps of 0.02 in ln V), and the shape and atoms relaxed, the pressure changes by +0.32 and −0.27 GPa, which is a bulk modulus of 15.0 GPa. Each 1% of volume changes a by 0.15%, b by 0.43% and c by 0.41%, and the angles too.", "The r²SCAN+rVV10 gap changes by +9 meV when squeezed and by −12 meV when stretched, so dE/d ln V is −0.52 eV and dE/dP is 34.5 meV per GPa.", "The least direct gap changes by +12 meV when squeezed and by −14 meV when stretched, so its dE/d ln V is −0.66 eV and its dE/dP is 44.3 meV per GPa.", "A slope of under 1 eV in the volume is within the method's error, so even its sign is unsure."]}, "run_times": {"this_property": ["r²SCAN+rVV10 relaxation in a fixed cell, 11 runs (51 atoms, 96 k-points): from 63 s (1 step) to 3.6 min (12 steps) on 16 vCPUs, summing to 26 min.", "r²SCAN+rVV10 single point with band energies, 3 runs (51 atoms, 3×3×3 k-mesh, bands at 44 k-points): 22 to 33 s each on 16 vCPUs (Intel Xeon), summing to 81 s.", "Together these used 7.2 vCPU-hours."]}}